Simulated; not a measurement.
{"formula": "CuRu3O12", "space_group": "R3c", "property": "refractive index and optical absorption", "method": {"name": "r²SCAN by independent particles, moved to HSE06's gap, without excitons, local fields, phonons or spin–orbit coupling", "program": "dft"}, "notes": ["Optical spectrum by independent particles, in the DFT code with r²SCAN, without excitons, local fields, phonons or spin–orbit coupling. Every transition is moved up by 0.17 eV, which makes the least direct gap 0.24 eV, as in HSE06. That is also its band gap.", "The remaining notes are on the crystal's structure and ground state.", "r²SCAN binds monovalent Cu in oxides too weakly against divalent Cu and the metal, by about 0.1 eV for each Cu atom in our test against measurement. So it makes Cu₂O unstable against CuO and Cu, though the real one is stable.", "r²SCAN can choose the wrong magnetic order, or give one to a crystal that really has none."], "caution": "Some of these results are doubtful; see the notes after them.", "structure": {"cell": {"a": 8.558, "c": 27.471}, "sites": [["Cu", "6a", 0, 0, 0], ["Ru", "18b", 0.0222, 0.4043, 0.254], ["O", "18b", 0.1158, 0.2298, 0.5386], ["O", "18b", 0.1399, 0.3739, 0.8983], ["O", "18b", 0.1954, 0.4246, 0.2883], ["O", "18b", 0.235, 0.4459, 0.6226]], "relaxed_in": "r²SCAN", "starting_structure": "a calculated one from the Alexandria database"}, "values": {"refractive_index_at_589_nm": null, "onset_of_direct_absorption_at_1_per_μm_eV": null}, "ground_state": {"method": "r²SCAN", "program": "dft", "energy_above_hull_meV_per_atom": 103, "magnetic_order": "ferrimagnetic", "kind_of_order_is_decided_in_this_method": false}, "notes_on_the_results": {"notes": ["The unshifted direct gap is under 0.15 eV. The dipoles grow as one over that gap, and a shift doesn't shrink them, so the absorption near the edge can be far too high. So none of the figures in these notes is given as a value.", "The transition across r²SCAN's least direct gap, at Γ, is weak: its Kane energy 2|p|²/m is 0.07 eV, as a mean over polarisations (0.10 across c and 0.00 along c). That is summed over the 2 transitions within about 0.03 eV of the lowest. The first one at that point whose mean Kane energy is 1 eV or more lies 2.95 eV higher. But absorption is strong just above that gap, from transitions at other k-points, so this one doesn't describe the edge, which is given no Kane energy.", "Averaged over polarisations, absorption reaches 1 per μm (10⁴ cm⁻¹) at 0.24 eV, which is at the band gap of 0.24 eV, and 10 per μm at 0.30 eV. At 589 nm (2.10 eV) it is 13 per μm.", "The polarisations' onsets lie close together: their spread, from where one reaches 1 per μm to where all do, is 0.03 eV.", "Up to 7 eV, the mean ε₂ has 6 peaks, of which the lowest in energy and the most prominent are 26 at 0.4 eV, 5.2 at 1.3 eV, 8.9 at 3.5 eV and 4.9 at 5.9 eV.", "With the ions held, the mean permittivity is 23.34 in the static limit, for a long-wave index of 4.83 and a birefringence of 0.967. At 589 nm the mean refractive index is 1.82 (2.19 across c and 1.21 along c), with a birefringence of 0.977. That photon's energy lies above the direct gap, so the index there is the real part of a complex one, and can change fast with the wavelength. The mean index doesn't rise from 656 nm to 486, where it is 2.51 and 2.15, so it has no Abbe number.", "Sunlight (AM1.5G) offers 69.0 mA/cm² above the band gap of 0.24 eV, of which a film 500 nm thick on a mirror, with no reflection at its front, absorbs 62.3. With only the radiative loss of a perfect absorber with that gap, the film's efficiency would be 2.2%.", "The shift exceeds the gap that it corrects, so the strength of the absorption near the edge is uncertain. In a magnet one shift for all transitions is crude, and those within an ion's own shell, which colour many such crystals, are missing.", "HSE06 can hold up moments and open a false gap in a compound of a 4d or 5d metal that is really a metal, as many ruthenates and molybdates are.", "The remaining notes are on the crystal's structure and ground state.", "The magnetic order is undecided, since the lowest states are too close to rank with confidence.", "In r²SCAN, a gap as narrow as this crystal's is often half the real one, or less."], "on_the_method": {"known_error": "Our tests don't cover a spectrum that fails its checks."}}, "run_times": {"this_property": ["HSE06 single point with band energies, 3 runs (32 atoms, 16 k-points, spin-polarised): from 84 s (bands at 2 k-points) to 2.3 min (bands at 6 k-points) on 32 vCPUs (AMD EPYC), summing to 5.8 min.", "PBEsol+U single point, 2 runs (32 atoms, 9 k-points, spin-polarised): 22 to 24 s each on 4 vCPUs (AMD EPYC).", "PBEsol+U search for the lowest filling of the orbitals (32 atoms, 9 k-points, spin-polarised, light settings): 3.1 min on 4 vCPUs (AMD EPYC).", "HSE06 single point with band energies (32 atoms, 16 k-points, bands at 2 k-points, spin-polarised): 8.8 min on 32 vCPUs (AMD EPYC).", "r²SCAN single point with independent-particle optics, 2 runs (32 atoms, 200 k-points, spin-polarised): 2.6 min (1 k-point for the optics, 68 empty bands) and 39 min (145 empty bands) on 16 vCPUs (AMD EPYC).", "Together these used 19 vCPU-hours."]}}